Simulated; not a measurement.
{"formula": "Y5AuZn4", "space_group": "P4/mmm", "property": "Mössbauer parameters", "of": {"nucleus": "197Au"}, "method": {"name": "r²SCAN", "program": "dft", "known_error": "Those of linear gold(I) were 11 to 38% too small, and those of square-planar gold(III) up to 1.9 mm/s off, most of all where the measured one is near zero."}, "notes": ["Spin–orbit coupling is left out, which can move the gradients at and beside Au. In our tests it moved some heavy elements' by next to nothing, and Bi's in Bi₂Se₃ by over half.", "The line was fitted to shifts from −1.47 to +2.45 mm/s, so one outside that range may be further off."], "values": {"sites": {"Au": {"isomer_shift_mm_per_s": null, "quadrupole_splitting_mm_per_s": -0.93, "Vzz_1e21_V_per_m2": -8.8, "asymmetry": 0, "Vzz_axis": "along c"}}}, "structure": {"cell": {"a": 3.572, "c": 17.803}, "sites": [["Y", "1a", 0, 0, 0], ["Y", "2g", 0, 0, 0.2001], ["Y", "2g", 0, 0, 0.3998], ["Au", "1d", 0.5, 0.5, 0.5], ["Zn", "2h", 0.5, 0.5, 0.1007], ["Zn", "2h", 0.5, 0.5, 0.2973]], "relaxed_in": "r²SCAN", "starting_structure": "a calculated one from the Alexandria database"}, "ground_state": {"method": "r²SCAN", "program": "dft", "energy_above_hull_meV_per_atom": 6, "magnetic_order": "none"}, "notes_on_the_results": {"notes": ["The parameters are for atoms at rest. Velocities are for the γ ray of 77.3 keV. The splitting has the sign of eQVzz, for the ground level's tabulated quadrupole moment Q of +547 mb (Stone, IAEA, INDC(NDS)-0833, 2021).", "At Au the isomer shift comes out as +6.04 mm/s.", "By Löwdin's projections in the DFT code, Au's d orbitals hold 9.59 electrons, and dxy + dx²−y² − (dxz + dyz)/2 − dz² is +0.01, with z along the axis of Vzz. These counts move charge from anions to cations, so they compare only between sites with like neighbours, and to about 0.03 electron. A positive imbalance makes Vzz more positive, but uneven p orbitals, which aren't counted, often outweigh it.", "The isomer shift is against a source in Pt, from the density at the nucleus by a straight line that is fitted to the measured shifts of 12 sites. It misses those by nearly a fifth of their range, so the shift isn't given as a value."]}, "run_times": {"this_property": ["r²SCAN single point with electric field gradients (10 atoms, 1,734 k-points): 98 s on 4 vCPUs (Intel Xeon).", "r²SCAN single point with electric field gradients on a coarser k-mesh as a check (10 atoms, 900 k-points): 72 s on 4 vCPUs (Intel Xeon).", "r²SCAN single point (10 atoms, 392 k-points): 28 s on 4 vCPUs (AMD EPYC).", "Together these used 13 vCPU-minutes."]}}